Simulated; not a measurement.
{"formula": "Na3Tm2YO6", "space_group": "C2/m", "property": "relaxed structure and formation energy", "method": {"name": "r²SCAN", "program": "our DFT code", "known_error": "On compounds of trivalent lanthanides with 4f in the core in our tests, it missed measured volumes by 1.5% and five formation enthalpies by 0.1 eV per atom on average. Its competing phases and elements may have used any of our builds. Put on one zero, their energies agreed within 0.13 meV per atom in nine of ten, but about one magnetic run in fifty ended in another state."}, "notes": ["A learned potential took the relaxation's first steps, and DFT finished it. No distortion of lower symmetry was looked for, except any that an order of spins or orbitals brings, so the crystal may be unstable against one.", "The hull is built from a list of measured and predicted phases of these elements, in the same method. Most of those were relaxed by a learned potential and then loosely by DFT, which in a few left the potential's cell as it was.", "A label such as Na1 counts that element's sites, in the structure's order.", "Our list of phases has no other structure of this formula, so none was compared.", "Tm is calculated as trivalent, with its 4f electrons held in the core, so their moment and levels are left out. Its PAW file is pslibrary's, regenerated with an added f projector that was set by agreement with VASP.", "Holding 4f in the core leaves false steps in formation energy from one lanthanide to the next. In our tests against measurement, and relative to La₂O₃, the sesquioxides in plain r²SCAN are bound too weakly by 0.4 eV for each Pr, 0.25 for Nd and 0.1 for Sm, and too strongly by up to 0.1 for Tb to Er and 0.2 for Tm. Gd's and Lu's, with 4f in the valence, are 0.15 and 0.2 too weak on that scale. The steps are smaller in alloys. The energy above the hull mostly cancels these steps. A frozen 4f shell overstates the lanthanides' contraction. In our r²SCAN tests against measured cells, insulators' volumes were typically 2% too large with Pr or Nd and 1 to 2% too small with Dy to Tm, against 0.5% too large with Y, La or Lu. Tm's empty 4f level may really lie below the conduction band, and narrow the gap.", "The gap in r²SCAN is usually too narrow, unless a real 4f level lies inside it."], "values": {"formation_energy_eV_per_atom": -3.113, "energy_above_hull_meV_per_atom": 6, "band_gap_eV": 5.07, "gap_is_direct": true, "least_direct_gap_eV": 5.07, "density_g_per_cm3": 6.12, "volume_Å3_per_atom": 13.37, "magnetic_order_without_4f_moments": "none", "dimensions_of_bonding": 3, "is_polar": false, "nearest_neighbours_Å": {"Tm–O": 2.24, "Y–O": 2.28, "Na–O": 2.47}, "neighbours": {"Na1": "6 O (2 at 2.48 and 4 at 2.51 Å) [NaO₆ octahedron, angles 84 to 96°]", "Na2": "6 O (2 at 2.47, 2 at 2.51 and 2 at 2.52 Å) [NaO₆ octahedron, angles 84 to 97°]", "Tm": "6 O (4 at 2.24 and 2 at 2.25 Å) [TmO₆ octahedron, angles 83 to 96°]", "Y": "6 O at 2.28 Å [YO₆ octahedron, angles 83 to 97°]", "O1": "2 Tm at 2.25 Å, 1 Y at 2.28 Å and 3 Na (1 at 2.48 and 2 at 2.52 Å)", "O2": "2 Tm at 2.24 Å, 1 Y at 2.28 Å and 3 Na (1 at 2.47 and 2 at 2.51 Å)"}, "shortest_distances_of_other_pairs_Å": {"Na–Na": 3.34, "Na–Tm": 3.35, "Tm–Tm": 3.36, "Na–Y": 3.36, "Tm–Y": 3.36}, "lowest_mixture_of_other_formulas": [{"formula": "NaTmO2", "space_group": "C2/c", "share_of_atoms": 0.667, "formation_energy_eV_per_atom": -3.152, "structure_is_from": "the Materials Project"}, {"formula": "NaYO2", "space_group": "C2/c", "share_of_atoms": 0.333, "formation_energy_eV_per_atom": -3.053, "structure_is_from": "the Materials Project"}], "energy_above_that_mixture_meV_per_atom": 6}, "structure": {"cell": {"a": 5.814, "b": 10.07, "c": 5.813, "beta": 109.48}, "sites": [["Na", "2a", 0, 0, 0], ["Na", "4g", 0, 0.3317, 0], ["Tm", "4h", 0, 0.1666, 0.5], ["Y", "2d", 0, 0.5, 0.5], ["O", "4i", 0.2324, 0, 0.7114], ["O", "8j", 0.2392, 0.331, 0.7107]], "relaxed_in": "r²SCAN", "before_relaxation": {"source": "a calculated one from the Alexandria database", "space_group": "C2/m", "cell": {"a": 5.868, "b": 10.163, "c": 5.905, "beta": 109.34}, "sites": [["Na", "2a", 0, 0, 0], ["Na", "4g", 0, 0.3318, 0], ["Tm", "4h", 0, 0.1666, 0.5], ["Y", "2d", 0, 0.5, 0.5], ["O", "4i", 0.2317, 0, 0.7098], ["O", "8j", 0.2388, 0.3309, 0.7092]]}}, "notes_on_the_results": {"notes": ["Through its 6 O, each Na shares edges with 6 Na, 4 Tm and 2 Y, and corners with 4 Tm and 2 Y. Through its 6 O, Tm shares edges with 6 Na, 3 Tm and 3 Y, and corners with 6 Na. Through its 6 O, Y shares edges with 6 Na and 6 Tm, and corners with 6 Na.", "The formation energy is relative to bcc Na, hcp Tm (taken without spin, though weak 5d moments would lower that metal by about 25 meV per atom in r²SCAN with 4f frozen), hcp Y (ferromagnetic in r²SCAN, unlike the real metal; the moments lower that metal by about 40 meV per Y atom) and O₂ molecules.", "No moments survive from a start with parallel spins.", "The band gap is direct, at Γ."]}, "run_times": {"relaxation_and_ground_state": ["The learned potential PET-OMat, first guess at the structure, which DFT may not use (12 atoms): 8 s on 4 vCPUs (AMD EPYC).", "Our DFT code, r²SCAN single point, 2 runs (12 atoms): 20 s (63 k-points, spin-polarised) and 27 s (294 k-points) on 4 vCPUs (Intel Xeon).", "Our DFT code, r²SCAN relaxation (12 atoms, 63 k-points, 5 steps): 15 s on 4 vCPUs (Intel Xeon).", "Our DFT code, r²SCAN single point with band energies, 2 runs (12 atoms, 4×4×4 k-mesh): 18 s (bands at 94 k-points) and 22 s (bands at 35 k-points) on 4 vCPUs.", "Together these used 7.3 vCPU-minutes."]}}